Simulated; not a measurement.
{"formula": "La6MoO12", "space_group": "R-3", "property": "surface energy and band edges", "of": {"face": "(2 1 -3 1)", "termination": "O, with O at 0.37 Å and 2 O at 0.51 Å beneath it as cut"}, "method": {"name": "r²SCAN on a slab, with HSE06 for the band edges that are marked so", "program": "dft", "known_error": "In our tests on ten faces, ionisation energies were on average 0.4 eV off in HSE06 and 0.8 in r²SCAN, and up to 1.1 and 1.7 too low (MgO), and seven faces' affinities 0.3 and 0.4 eV off on average, and up to 0.9 and 1.2; the surface energy is untested."}, "notes": ["The band edges are the crystal's own, and leave out the face's states in the gap.", "The cut breaks 10.5 La–O (2.33 to 2.76 Å) and 2.1 Mo–O (1.95 Å) bonds per nm², for the two new faces together.", "The slab is bare and stoichiometric. A learned potential (PET-OMat) chose its cut and starting positions, from which r²SCAN relaxed it, with its middle held. A reconstruction may have been missed.", "The remaining notes are on the crystal's structure and ground state.", "The gap in r²SCAN is typically 20 to 30% too narrow, by our tests."], "values": {"surface_energy_J_per_m2": 0.66, "ionisation_energy_eV": 5.74, "electron_affinity_eV": 2.97, "ionisation_energy_hse06_eV": 6.4, "electron_affinity_hse06_eV": 2.68, "gap_at_face_eV": 2.5, "filled_surface_states_above_valence_top_eV": 0.28, "tensile_surface_stress_averaged_over_directions_N_per_m": 1.3, "outer_atoms_move_out_from_slab_middle_A": {"O": -0.4}}, "structure": {"cell": {"a": 10.294, "c": 9.939}, "sites": [["La", "18f", 0.0482, 0.2566, 0.6486], ["Mo", "3a", 0, 0, 0], ["O", "18f", 0.0375, 0.2277, 0.4046], ["O", "18f", 0.0403, 0.1754, 0.8939]], "relaxed_in": "r²SCAN", "starting_structure": "a calculated one from the Alexandria database", "slab": {"atoms": 114, "thickness_A": 19.1, "surface_cell": {"a": 6.8, "b": 14.31, "gamma": 101.9}}}, "ground_state": {"method": "r²SCAN", "program": "dft", "energy_above_hull_meV_per_atom": 8, "magnetic_order": "none"}, "run_times": {"this_property": ["The learned potential PET-OMat, first guess at the structure, which DFT may not use (19 atoms): 11 s on 4 vCPUs (AMD EPYC).", "The learned potential PET-OMat, screening and relaxations of candidate slabs, 3 runs (at most 128 atoms): from 50 s (1 face) to 5.6 min (15 faces) on 16 vCPUs, summing to 8.1 min.", "r²SCAN relaxation in a fixed cell (76 atoms, 6 k-points, cell with vacuum, 11 steps): 6 s on one H100 GPU.", "r²SCAN relaxation in a fixed cell, 5 runs (cell with vacuum): from 40 s (76 atoms, 4 k-points, 8 steps) to 7.1 min (171 atoms, 3 k-points, 11 steps) on 16 vCPUs, summing to 12 min.", "r²SCAN single point, 9 runs (cell with vacuum): from 19 s (76 atoms, 2 k-points) to 80 s (171 atoms, 3 k-points) on 16 vCPUs (AMD EPYC), summing to 5.8 min.", "r²SCAN single point, 3 runs (19 atoms): from 13 s (32 k-points) to 36 s (39 k-points) on 4 vCPUs (Intel Xeon), summing to 76 s.", "r²SCAN single point with band energies, 3 runs (cell with vacuum): from 51 s (114 atoms, 4 k-points, bands at 6 k-points) to 4.2 min (114 atoms, 6 k-points, bands at 17 k-points) on 16 vCPUs, summing to 7.8 min.", "r²SCAN single point with band energies, 2 runs (19 atoms, bands at 1 k-point): 11 s (3×3×3 k-mesh) and 15 s (54 k-points) on 4 vCPUs (AMD EPYC).", "HSE06 single point with band energies (19 atoms, 54 k-points, bands at 2 k-points): 90 s on 16 vCPUs (AMD EPYC).", "HSE06 single point, 2 runs (2 k-points, cell with vacuum): 19 min (76 atoms) and 47 min (114 atoms) on 32 vCPUs (AMD EPYC).", "HSE06 single point (76 atoms, 4 k-points, cell with vacuum): 53 min on 16 vCPUs (AMD EPYC).", "Together these used 59 vCPU-hours and 6 s of an H100.", "These runs were for 3 cuts of its faces together."]}}